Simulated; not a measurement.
{"formula": "La2O2S", "space_group": "P-3m1", "property": "effective masses", "method": {"name": "r²SCAN without spin–orbit coupling or phonons, as the bare bands' conductivity masses, averaged over each edge's carriers at 300 K", "program": "The DFT code and BoltzTraP2 26.3.1", "known_error": "In our tests against HSE06 with spin–orbit coupling, r²SCAN's mean masses were 8% off for the electrons of 12 semiconductors and 13% off for the holes of nine, which were mostly too light."}, "notes": ["A carrier's mass is the harmonic mean over directions.", "The distance to the next band is the least at one k-point, among the states within 0.1 eV of the edge.", "The remaining notes are on the crystal's structure and ground state.", "The gap in r²SCAN is typically 20 to 30% too narrow, by our tests."], "structure": {"cell": {"a": 4.059, "c": 6.962}, "sites": [["La", "2d", "1/3", "2/3", 0.2807], ["O", "2d", "1/3", "2/3", 0.6277], ["S", "1a", 0, 0, 0]], "relaxed_in": "r²SCAN", "starting_structure": "a measured one from the Crystallography Open Database"}, "values": {"electron_mass_mₑ": 1.2, "electron_masses_by_direction_mₑ": {"in the ab plane": 1.1, "along c": 1.2}, "electron_density_of_states_mass_mₑ": 1.8, "effective_density_of_conduction_states_at_300_K_per_cm3": 5.9e+19, "conduction_bottom_at": "K", "distance_to_the_next_conduction_band_eV": 1.17, "hole_mass_mₑ": 1.8, "hole_masses_by_direction_mₑ": {"in the ab plane": 1.5, "along c": 3.1}, "hole_density_of_states_mass_mₑ": 3.6, "effective_density_of_valence_states_at_300_K_per_cm3": 1.7e+20, "valence_top_at": "A", "distance_to_the_next_valence_band_eV": 0.0}, "ground_state": {"method": "r²SCAN", "program": "dft", "energy_above_hull_meV_per_atom": 0, "magnetic_order": "none"}, "notes_on_the_results": {"notes": ["Two bands meet at the valence top."]}, "run_times": {"this_property": ["r²SCAN single point with band energies, 5 runs (5 atoms, 144 k-points): from 4 s (bands at 199 k-points) to 20 s (bands at 320 k-points) on 4 vCPUs, summing to 68 s.", "BoltzTraP2, band interpolation and Boltzmann transport (5 atoms, 4 bands, 516 irreducible k-points): 7 s on 4 vCPUs (AMD EPYC).", "Together these used 5.0 vCPU-minutes."]}}